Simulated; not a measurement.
{"formula": "Ag2V2O7", "space_group": "C2/m", "property": "altermagnetism and spin splitting", "method": {"name": "r²SCAN", "program": "dft", "known_error": "Its classing of a given order agreed with a second analysis for all 137 antiferromagnets in our tests, so it is as sure as the calculated order and structure."}, "notes": ["These values belong to the calculated collinear order, which may well not be the real one, and another order would have others.", "The remaining notes are on the crystal's structure and ground state.", "r²SCAN can choose the wrong magnetic order, or give one to a crystal that really has none."], "caution": "The crystal's structure or ground state is in some doubt; see the notes after the results.", "structure": {"cell": {"a": 6.946, "b": 8.706, "c": 5.022, "beta": 96.55}, "sites": [["Ag", "4g", 0, 0.3104, 0], ["V", "4i", 0.2383, 0, 0.4144], ["O", "2c", 0, 0, 0.5], ["O", "4i", 0.3824, 0, 0.7078], ["O", "8j", 0.2338, 0.3353, 0.766]], "relaxed_in": "r²SCAN", "starting_structure": "a calculated one from the Alexandria database"}, "values": {"is_altermagnet": false, "largest_spin_moment_within_a_sphere_μB": 0.31}, "ground_state": {"method": "r²SCAN", "program": "dft", "energy_above_hull_meV_per_atom": 89, "magnetic_order": "antiferromagnetic"}, "notes_on_the_results": {"notes": ["In the calculated order, spins are opposed in all of the Ag–Ag pairs at 3.30 Å and in all at 3.63 Å. The real crystal's pattern can be another.", "It isn't an altermagnet, since an inversion takes one spin's atoms to the other's, which makes the two spins' bands the same at every k-point. None of the orders that were searched is one.", "The remaining notes are on the crystal's structure and ground state.", "Another structure of this formula, one built by analogy with a form of Cu₂V₂O₇, in space group C2/c, lies 36 meV per atom below the crystal.", "Without a U, the gap in r²SCAN of a compound with moments on an open d shell can be several times too narrow."]}}